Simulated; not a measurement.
{"formula": "Tm3Ni6Si2", "space_group": "Im-3m", "property": "phonon-limited electrical resistivity", "method": {"name": "An attempt at harmonic phonons and their coupling to the electrons by linear response in r²SCAN, without spin–orbit coupling, and then at the Boltzmann equation, whose result our own script scales to the converged plasma energy", "program": "our DFT code"}, "notes": ["Our DFT code relaxed the crystal again in r²SCAN, where its volume is the same. Linear response gave its harmonic phonons and their coupling to the electrons, on a mesh that stands for a supercell 15 Å wide. The electrons' smearing of 0.4 eV, with which the phonons were calculated, can hide a weak charge-density wave. For the sums over the Fermi surface, the phonons and their coupling were interpolated onto a much denser mesh.", "The 4f moments of Tm, which would scatter the carriers too, are left out.", "The remaining notes are on the crystal's structure and ground state.", "Tm is calculated as trivalent, with its 4f electrons held in the core, so their moment and levels are left out. Its PAW file is pslibrary's, regenerated with an added f projector that was set by agreement with VASP."], "caution": "Some of these results are doubtful; see the notes after them.", "values": {"resistivity_300K_microohm_cm": null}, "structure": {"cell": {"a": 8.625}, "sites": [["Tm", "12e", 0.2875, 0, 0], ["Ni", "24h", 0, 0.3305, 0.3305], ["Si", "8c", 0.25, 0.25, 0.25]], "relaxed_in": "r²SCAN", "starting_structure": "a calculated one from the Materials Project"}, "ground_state": {"method": "r²SCAN", "program": "our DFT code", "energy_above_hull_meV_per_atom": 0, "magnetic_order_without_4f_moments": "none"}, "notes_on_the_results": {"notes": ["No value is given. It is a semimetal or a poor metal, with a plasma energy of 1.3 eV in r²SCAN, whose few carriers depend too much on the functional and the mesh.", "The run's numbers follow all the same. They may be far off.", "By the Boltzmann equation, phonons give a perfect crystal 76.1 μΩ cm at 300 K.", "Carriers, in r²SCAN: a plasma energy of 1.33 eV, 0.19 states per eV per atom at the Fermi level, and a root mean square speed of 0.23 × 10⁶ m/s. The density of states is averaged over much less than 0.1 eV, and a mean over that range differs from it.", "Scattering: λ = 0.12, and λ_tr = 0.13 with each collision counted by how much it turns the current. Half of λ_tr comes from phonons under 18.6 meV. The lifetime, by Drude's formula, is 36.2 fs.", "In μΩ cm, the resistivity is 1207 λ_tr over the square of the plasma energy in eV, times 0.95 for how fully 300 K excites the phonons, and times 0.93 for the rest: the current favours the states that scatter least, and the bands change within kT of the Fermi level. With only the temperature and the phonons' excitation changed, as in Ziman's formula, it rises by 0.367% per K at 300 K, and falls to 11.0 μΩ cm at 77 K, where that formula errs high. Half of the resistivity at 77 K comes from phonons under 14.7 meV.", "The mean free path, weighted by the current, is 8.64 nm. A square wire 8 nm wide along an edge of the cubic cell would have 142 μΩ cm, if its walls scatter every electron diffusely. Wires in other directions may differ: in our two tests on cubic metals, they gave up to 7% more in NiAl, and about twice as much in ReO₃.", "By Drude's formula, the resistivity is scaled from the plasma energy on the Fermi surface's mesh to the converged one. The mean free path isn't scaled, and its change with the mesh isn't given. With an eighth of the points on the mesh for the Fermi surface, the resistivity comes out 3% lower, and the wire's differs by 1%. The density of states on the mesh for the Fermi surface is 6% below the converged one, so λ is probably about as much too low. The figure that is given for the states at the Fermi level is the converged one, and not the mesh's. The phonons' own mesh wasn't refined."], "on_the_method": {"known_error": "In our tests it gave 0.35 to 1.6 times the measured resistivities of 37 compounds, and typically 0.85 times, but no crystal in those tests has 4f moments. Those runs had passed the checks that this one failed."}}, "run_times": {"this_property": ["Our DFT code, r²SCAN single point, 2 runs (22 atoms): 6 s (3×3×3 k-mesh) and 32 s (7×7×7 k-mesh) on 4 vCPUs.", "Our DFT code, r²SCAN relaxation (22 atoms, 5×5×5 k-mesh, 2 steps): 8 s on 16 vCPUs (Intel Xeon).", "Our DFT code, r²SCAN DFPT electron–phonon coupling with its ground state, Boltzmann resistivity and Eliashberg equations (22 atoms, 4×4×4 k-mesh, 2×2×2 q-mesh, 12×12×12 fine k- and q-mesh): 49 min on 60 vCPUs (Intel Xeon).", "Together these used 49 vCPU-hours."]}}